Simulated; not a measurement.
{"formula": "CaCoZn", "space_group": "Cm", "property": "plasma frequency and Fermi velocity", "method": {"name": "r²SCAN", "program": "The DFT code and BoltzTraP2 26.3.1", "known_error": "In our tests on 28 metals, its plasma frequencies missed the measured ones by 13% in the median and were mostly too high, most of all in the magnets Fe and FeSn, at 1.7 and 2.6 times the measured."}, "notes": ["BoltzTraP2 interpolated the bands from 514 irreducible k-points. The sums over the Fermi surface are at 300 K, without spin–orbit coupling. The plasma frequency is Drude's, unscreened. All electrons are taken to have one mean free path λ, which isn't calculated. Correlations that make electrons heavier are left out.", "These are the figures of the magnetic order that is given, and can change much with that order.", "The remaining notes are on the crystal's structure and ground state.", "r²SCAN puts the magnetic metals Cr, Fe and Co too low in energy beside many of their compounds, so one that has been made can seem unstable, most of all where that element is among its competing phases.", "r²SCAN can give a metal moments that are too large, or that the real one lacks, and can choose the wrong order."], "structure": {"cell": {"a": 10.472, "b": 4.062, "c": 5.317, "beta": 93.87}, "sites": [["Ca", "2a", 0, 0, 0], ["Ca", "2a", 0.4301, 0, 0.5036], ["Co", "2a", 0.1619, 0, 0.5358], ["Co", "2a", 0.6999, 0, 0.7435], ["Zn", "2a", 0.2732, 0, 0.9855], ["Zn", "2a", 0.7069, 0, 0.2612]], "relaxed_in": "r²SCAN", "starting_structure": "a calculated one from the Alexandria database"}, "values": {"plasma_frequency_eV": 3.42, "rms_fermi_velocity_1e5_m_per_s": 5.43, "resistivity_times_mean_free_path_1e-16_ohm_m2": 24.8, "lowest_plasma_frequency_eV": 1.99, "highest_plasma_frequency_eV": 4.25, "resistivity_times_mean_free_path_along_best_axis_1e-16_ohm_m2": 16.0, "resistivity_times_mean_free_path_along_worst_axis_1e-16_ohm_m2": 61.9, "spin_polarisation_of_current_percent": 63}, "ground_state": {"method": "r²SCAN", "program": "dft", "energy_above_hull_meV_per_atom": 117, "magnetic_order": "ferromagnetic"}, "notes_on_the_results": {"notes": ["The plasma frequency is 4.25 eV along b, 3.60 at 2° from the normal to the ab plane and 1.99 at 2° from a, with a root mean square of 3.42.", "The resistivity times λ is 16.0 × 10⁻¹⁶ Ω m² along b, 23.6 at 2° from the normal to the ab plane and 61.9 at 2° from a, with a harmonic mean of 24.8.", "The mean plasma frequency is 3.08 eV for the majority spin and 1.47 eV for the minority spin, which add in squares. In these sums the two spins have 0.19 and 0.09 states per eV and atom, with root-mean-square velocities of 5.98 and 4.08 × 10⁵ m/s. With one relaxation time, the current's spin polarisation is 63%, in favour of the majority spin."]}, "run_times": {"this_property": ["r²SCAN single point with band energies, 3 runs (6 atoms, 768 k-points, spin-polarised): from 25 s (bands at 205 k-points) to 60 s (bands at 320 k-points) on 16 vCPUs, summing to 1.8 min.", "BoltzTraP2, band interpolation and Boltzmann transport, 2 runs (6 atoms): 16 s (8 bands, 205 irreducible k-points) and 16 s (9 bands, 514 irreducible k-points) on 4 vCPUs (Intel Xeon).", "Together these used 31 vCPU-minutes."]}}